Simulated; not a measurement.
{"series": "The residual resistivity of TiAl (L10) with O between the sites", "what_changes": "their number", "about": "These values are gathered from the members' own records, and the series may have further members that aren't given here. A pair of members is compared in the methods that have both. The methods disagree on it if two put it in opposite orders, each by more than any stated margin, and it's otherwise too close to tell if one is within that margin. Signs are counted likewise. A percentage is null where the mean size is within the margin. Agreement between methods doesn't show that they're right.", "quantities": [{"quantity": "the residual resistivity, in µΩ·cm", "methods_and_checks": ["The Kubo–Greenwood formula on plane-wave DFT in VASP, with our own extrapolation from an added scattering rate η to none, in three random supercells of about 200 sites, with their atoms at rest after relaxations by a learned potential and then PBEsol. That potential alone chose the place between the sites. The cells' scatter leaves a value unsure by several per cent or more, in all the methods alike, so close members' order is unsure. We didn't calculate whether a crystal would hold so much disorder. We compared about 680 of our results with about 3 defects for each 100 sites, in PBEsol, with the dilute limit by another method and program, which they needn't match exactly. In hosts with ample carriers, about 530 defects with no spin gave a median of 0.99 times that limit, with four fifths between 0.78 and 1.22 times, and all between 0.3 and 2.5. Another 70 weak scatterers, whose limit is under 5 µΩ·cm, gave 0.8 to 2.3 times, and 34 that were run with spin 0.2 to 1.9. In semimetals and other hosts with few carriers, 46 gave 0.1 to 3.3 times. That leaves out the cases that we call unresolved and ten whose guests lay in another place, and no larger amount was compared. The functionals share these errors, so their spread is no bound on them. This method narrowly passed its lab check on crystals. r²SCAN (or PBEsol, for three with moments) was off by a factor of 1.32 on average, where our limit for passing is 1.35, against the measured residual resistivities of 21 crystals with 2 to 26% of vacancies or solutes. It gave 0.6 to 1.3 times the measured value, but 3.5 times for one nitride whose perfect crystal is unstable. It put in the right order all ten pairs that differ only in amount, and whose measured values differ by over 20%. None had interstitials or exchanged atoms, and none was of NiAl, TiN, Ru, Mo, Rh or Ir."], "members": [{"member": "2.9 for each 100 of all its sites", "note": "These cells have no spin, though r²SCAN gives their host or guest moments in some of our other runs. So r²SCAN's value may not be for its own lowest state.", "r²SCAN": 38.8, "PBEsol": 36.8, "LDA": 36.4}, {"member": "5.9 for each 100 of all its sites", "note": "These cells have no spin, though r²SCAN gives their host or guest moments in some of our other runs. So r²SCAN's value may not be for its own lowest state.", "r²SCAN": 65.7, "PBEsol": 62.9, "LDA": 62.5}, {"member": "11.8 for each 100 of all its sites", "note": "These cells have no spin, though r²SCAN gives their host or guest moments in some of our other runs. So r²SCAN's value may not be for its own lowest state.", "r²SCAN": 112.0, "PBEsol": 107.0, "LDA": 106.0}], "agreement": {"margin": 2.0, "all methods": {"on_each_member's_sign": {"agree": 3, "disagree": 0}, "on_each_pair's_order": {"agree": 3, "disagree": 0}}, "PBEsol against r²SCAN": {"on_each_member's_sign": {"agree": 3, "disagree": 0}, "on_each_pair's_order": {"agree": 3, "disagree": 0}, "mean_difference": -3.27, "mean_absolute_difference_as_percent_of_the_mean_size": 4.5, "mean_absolute_difference_in_changes_between_members_as_percent_of_their_mean_size": 4.1}, "LDA against r²SCAN": {"on_each_member's_sign": {"agree": 3, "disagree": 0}, "on_each_pair's_order": {"agree": 3, "disagree": 0}, "mean_difference": -3.87, "mean_absolute_difference_as_percent_of_the_mean_size": 5.4, "mean_absolute_difference_in_changes_between_members_as_percent_of_their_mean_size": 4.9}}}]}